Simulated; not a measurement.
{"formula": "Ca2As2O7", "space_group": "C2/m", "property": "vacancy", "of": {"defect": "As vacancy", "charge": 0}, "method": {"name": "r²SCAN supercell, relaxed in a fixed cell", "program": "dft", "known_error": "In 25 pure metals the vacancy's energy was 0.3 eV from the measured one on average and up to 1.1 eV off, and five vacancies other than O's in compounds with a gap were 0.2 to 1.1 eV too low; no alloy or metallic compound was checked, and of magnetic compounds only two oxides, whose O vacancies were 0.3 and 0.9 eV too high."}, "notes": ["Only the neutral defect was calculated, though in a crystal with a gap a charged one may cost less.", "The remaining notes are on the crystal's structure and ground state.", "A real form can lie above another if it is made at high pressure or temperature. DFT can also misrank two forms, as r²SCAN puts rutile above anatase, and hcp Co above bcc.", "The gap in r²SCAN is typically 20 to 30% too narrow, by our tests."], "caution": "Some of these results are doubtful; see the notes after them.", "structure": {"cell": {"a": 7.064, "b": 9.321, "c": 4.909, "beta": 101.5}, "sites": [["Ca", "4g", 0, 0.3067, 0], ["As", "4i", 0.226, 0, 0.4092], ["O", "2c", 0, 0, 0.5], ["O", "4i", 0.381, 0, 0.7135], ["O", "8j", 0.2341, 0.1494, 0.2237]], "relaxed_in": "r²SCAN", "starting_structure": "a calculated one from the Materials Project"}, "values": {"formation_energy_with_its_atom_put_in_its_element_eV": null, "element_as": null, "change_of_net_moment_muB": null}, "ground_state": {"method": "r²SCAN", "program": "dft", "energy_above_hull_meV_per_atom": 9, "magnetic_order": "none"}, "notes_on_the_results": {"notes": ["Another defect let the crystal relax to a form that is 3 meV per atom lower, so the crystal is unstable at 0 K.", "Its energy isn't settled. Of the 47 atoms over 5.0 Å away, it moves 4 by more than the 0.5 Å that is allowed. The largest such move is O's 0.65 Å, so the supercell may be too small for it, or the crystal unstable. In a supercell of 88 atoms that repeats every 10.9 Å, the calculation gave 8.10 eV for the vacancy, against black As (space group Cmce, not its usual form). The vacancy is set against the supercell relaxed without it, which lies 0.18 eV under the undistorted crystal. The cell's net moment changed by 1.00 μB. A lone vacancy's energy in this crystal may be very different, so nothing here counts as a value. A learned potential (PET-OMat) finds the crystal itself ready to distort, as DFT does, so DFT started from the undistorted crystal. There was no general search for other minima, and one may be lower. Nine further starting structures for DFT had a new bond or two between the vacancy's anions, or one anion moved into the empty site. One of the first kind gave the lowest form. Its lead over the other forms may include the crystal's own gain.", "The remaining notes are on the crystal's structure and ground state.", "The crystal lies 9 meV per atom above another structure of this formula, one built by analogy with a form of Ca₂V₂O₇, in space group P-1."]}, "run_times": {"this_property": ["The learned potential PET-OMat, relaxations of a supercell with a vacancy (87 atoms, 1 defect position): 5.5 min on 16 vCPUs (AMD EPYC).", "r²SCAN relaxation in a fixed cell, 21 runs (4 k-points): from 35 s (88 atoms, 7 steps) to 2.1 min (87 atoms, spin-polarised, 10 steps) on 16 vCPUs (AMD EPYC), summing to 20 min.", "r²SCAN single point, 22 runs: from 25 s (87 atoms, 4 k-points, spin-polarised) to 89 s (87 atoms, 18 k-points, spin-polarised) on 16 vCPUs (AMD EPYC), summing to 12 min.", "r²SCAN single point, 2 runs (11 atoms): 7 s (32 k-points) and 13 s (144 k-points) on 4 vCPUs (AMD EPYC).", "Together these used 10 vCPU-hours.", "Its runs, timed or not, include those on the perfect crystal, but not any shared ones behind its element's energy."]}}